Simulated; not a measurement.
{"material": "amorphous Y₀.₈Si₀.₂O₁.₆ on monolayer WSe₂", "family": "amorphous insulators on monolayer channels", "design": {"channel": "WSe2", "host": "Y", "guest": "Si", "share": 0.2, "nitrogen": 0}, "what": "one periodic stack of amorphous Y₀.₈Si₀.₂O₁.₆ and monolayer WSe₂, with two interfaces", "formula": "W12Y36H8O76Se24Si9", "method": "A stack is periodic, with one perfect trigonal prismatic sheet of 12 formula units between the two faces of a film of the insulator. The film was melted and quenched alone by the learned potential PET-MAD, with every mass set to 25 u, and four hydrogens on each face, which extra anions balance (two H₂O in an oxide). Restraints kept it within 21 Å, the anions apart, and each hydrogen on an anion near its face. That potential, with D3's dispersion, laid the sheet on the film and set the stack's height. Then r²SCAN+rVV10 relaxed its atoms for up to about eight steps at Γ, and r²SCAN at one other k-point lined up the sheet and the film's middle by the potentials at their atoms. The insulator's edges are medians over 6 cells of the glass alone, which PET-MAD quenched and r²SCAN relaxed. They are from PBE0 with 1/ε∞ of exact exchange, in one snapshot of PET-MAD's zero-point and 300 K vibrations. The sheet is cut from the 2H crystal, as r²SCAN+rVV10 relaxes that. Its edges are the free sheet's in HSE06, each moved as spin–orbit coupling moves r²SCAN's. The code is our DFT code, but for the crystal, the spin–orbit shifts and the glass's ε∞, which are VASP's.", "check_against_measurements": {"summary": "This method failed its check, against 20 barriers for holes by photoemission on MoS₂ and WS₂ of one or more layers. A change of insulator was 1.31 eV off (root mean square), where 0.5 was allowed and predicting no change gives 1.28. The values were 1.0 eV off, and the worst, one each of TiO₂ and ZnO, 2.5 eV. Three changes of channel on silica were 0.95 eV off, against 0.57. Six conduction edges by internal photoemission were from 0.4 eV too low to 1.4 eV too high. These figures are from before hydrogen was tethered to the anions in the melt. The channel's gap, which the barrier for electrons subtracts, is unchecked, as are the density, the permittivity and the bonds.", "properties": {}}, "caveats": ["The barriers rest on the dipoles of the film's faces, which the potential and the assumed amount of hydrogen set, and the standard errors leave that out. The potential feels no long-range field, and nothing keeps a film unpolarised. So a stack's barriers are for the film's middle, between faces whose own can differ by 2 eV. An insulator that is grown on a sheet may meet it quite differently, and its screening of the sheet's gap isn't included.", "A stack has a gap if r²SCAN gives it over 0.3 eV at its one k-point. The others are averaged in, and the mean is unsound if they are the majority.", "By our own rule, a cell is partly crystallised if its cations' strongest Bragg peak is over half a perfect crystal's. Glassy ones have 0.15 to 0.4 of it, and some lie between.", "The hybrid's gaps of these glasses can miss those of real films by about 2 eV either way. Silica's is 9.9 eV against a measured 8.9 (Afanas'ev and Stesmans, 2000).", "The quick quench leaves defects in some films, such as molecules of water, or silicon with under four anions."], "this_stack": {"electron_barrier_ev": 2.365, "hole_barrier_ev": 2.143, "r2scan_gap_at_one_k_point_ev": 2.207}, "mean_of_all_stacks": {"electron_barrier_ev": 2.664, "hole_barrier_ev": 1.844, "percent_with_a_gap": 100.0}, "partly_crystallised": false, "strongest_bragg_peak_of_the_cations": 0.256, "closest_pair_across_without_hydrogen": {"atoms": "Se–O", "angstrom": 2.8}, "hydrogens_on_no_anion": 0, "oxygens_with_two_or_more_hydrogens": 0, "silicons_with_under_four_anions": 0, "quench_ps": 14.7, "structure_from_learned_potential": {"lattice_angstrom": [[11.424, 0.0, 0.0], [-5.712, 9.894, 0.0], [0.0, 0.0, 24.179]], "sites_fractional": [["W", 0.1746, 0.6632, 0.0557], ["Se", 0.8396, 0.332, 0.9892], ["Se", 0.8401, 0.331, 0.1251], ["W", 0.3405, 0.9963, 0.0552], ["Se", 0.0078, 0.6629, 0.9865], ["Se", 0.009, 0.6647, 0.124], ["W", 0.174, 0.1638, 0.0542], ["Se", 0.8407, 0.8301, 0.9859], ["Se", 0.8401, 0.8283, 0.1227], ["W", 0.3389, 0.4953, 0.0554], ["Se", 0.0051, 0.1631, 0.9868], ["Se", 0.0071, 0.1621, 0.1238], ["W", 0.5053, 0.8288, 0.0569], ["Se", 0.1727, 0.496, 0.9866], ["Se", 0.1737, 0.4962, 0.1249], ["W", 0.5054, 0.3288, 0.0545], ["Se", 0.1741, 0.9962, 0.9857], ["Se", 0.1744, 0.9987, 0.1225], ["W", 0.6736, 0.6622, 0.0542], ["Se", 0.34, 0.3306, 0.9856], ["Se", 0.3392, 0.3284, 0.1236], ["W", 0.8392, 0.9955, 0.0554], ["Se", 0.5057, 0.6636, 0.9868], ["Se", 0.5071, 0.6611, 0.124], ["W", 0.672, 0.1622, 0.0565], ["Se", 0.3409, 0.8291, 0.9869], ["Se", 0.339, 0.8303, 0.1255], ["W", 0.8409, 0.4992, 0.0562], ["Se", 0.5079, 0.1621, 0.9865], ["Se", 0.5053, 0.1636, 0.1244], ["W", 0.008, 0.83, 0.0548], ["Se", 0.6746, 0.4958, 0.9858], ["Se", 0.6709, 0.495, 0.1231], ["W", 0.0077, 0.3307, 0.0562], ["Se", 0.6706, 0.9939, 0.9883], ["Se", 0.6738, 0.996, 0.1252], ["Y", 0.1082, 0.4338, 0.8058], ["O", 0.0703, 0.9409, 0.6204], ["Y", 0.3038, 0.5044, 0.6841], ["Y", 0.9358, 0.1563, 0.7214], ["O", 0.2737, 0.6653, 0.8139], ["O", 0.2057, 0.3189, 0.8437], ["O", 0.0209, 0.4131, 0.4368], ["O", 0.4621, 0.3841, 0.349], ["O", 0.8445, 0.8915, 0.2478], ["Y", 0.7334, 0.9676, 0.449], ["Si", 0.0574, 0.5135, 0.4903], ["O", 0.1739, 0.4909, 0.5213], ["O", 0.1456, 0.3355, 0.7327], ["O", 0.8849, 0.502, 0.6581], ["Y", 0.9317, 0.9833, 0.566], ["Y", 0.8975, 0.8641, 0.7806], ["O", 0.3223, 0.5648, 0.3217], ["Y", 0.7713, 0.261, 0.4602], ["O", 0.4838, 0.6261, 0.6226], ["O", 0.3144, 0.9802, 0.4845], ["O", 0.0875, 0.9564, 0.5049], ["Y", 0.5989, 0.1452, 0.3341], ["Y", 0.491, 0.3461, 0.4736], ["Y", 0.487, 0.0256, 0.5553], ["Y", 0.7846, 0.3287, 0.8375], ["O", 0.3553, 0.1333, 0.7222], ["O", 0.1154, 0.6759, 0.2848], ["Y", 0.7644, 0.6628, 0.4975], ["O", 0.6012, 0.958, 0.6197], ["O", 0.3049, 0.8644, 0.7513], ["O", 0.5148, 0.7583, 0.442], ["O", 0.4178, 0.7107, 0.7201], ["Si", 0.5132, 0.3509, 0.2886], ["Y", 0.7588, 0.4276, 0.5796], ["O", 0.4177, 0.4349, 0.7374], ["Si", 0.9898, 0.9211, 0.2685], ["O", 0.8243, 0.6214, 0.2318], ["O", 0.9147, 0.521, 0.3575], ["O", 0.9791, 0.5092, 0.8404], ["O", 0.7108, 0.0869, 0.2708], ["O", 0.782, 0.8568, 0.5059], ["O", 0.4667, 0.2289, 0.5485], ["O", 0.5396, 0.5247, 0.5391], ["Y", 0.0661, 0.7293, 0.3784], ["O", 0.8938, 0.6648, 0.5651], ["O", 0.3403, 0.4586, 0.453], ["O", 0.0256, 0.8246, 0.8454], ["O", 0.1759, 0.9651, 0.3947], ["O", 0.0762, 0.8723, 0.2304], ["Y", 0.2775, 0.1595, 0.5908], ["O", 0.775, 0.9574, 0.7443], ["O", 0.3141, 0.9838, 0.6071], ["Si", 0.831, 0.792, 0.3639], ["O", 0.8681, 0.719, 0.4139], ["O", 0.1049, 0.4692, 0.6379], ["O", 0.4508, 0.9402, 0.3489], ["Si", 0.3816, 0.78, 0.7715], ["O", 0.734, 0.6891, 0.7258], ["Y", 0.1438, 0.8071, 0.5549], ["Y", 0.888, 0.7238, 0.6525], ["Y", 0.1338, 0.2857, 0.4634], ["O", 0.6335, 0.494, 0.6342], ["O", 0.7912, 0.1715, 0.8943], ["Y", 0.5215, 0.107, 0.7539], ["Y", 0.3962, 0.8664, 0.436], ["O", 0.7923, 0.8357, 0.6254], ["O", 0.0151, 0.7803, 0.732], ["Y", 0.6584, 0.678, 0.2432], ["O", 0.6685, 0.3711, 0.2968], ["O", 0.6907, 0.6737, 0.3354], ["Y", 0.9056, 0.1343, 0.3181], ["O", 0.5686, 0.1388, 0.8441], ["Y", 0.4045, 0.6316, 0.5178], ["O", 0.8144, 0.899, 0.8541], ["Si", 0.5074, 0.5004, 0.6048], ["O", 0.0812, 0.6623, 0.4789], ["O", 0.5387, 0.787, 0.2595], ["O", 0.0887, 0.5595, 0.732], ["O", 0.4134, 0.1869, 0.2888], ["O", 0.1191, 0.7134, 0.6402], ["O", 0.361, 0.7967, 0.5293], ["O", 0.2371, 0.6989, 0.3856], ["O", 0.8717, 0.1318, 0.6307], ["O", 0.6529, 0.3319, 0.7719], ["O", 0.9004, 0.1587, 0.4965], ["O", 0.6947, 0.1444, 0.6982], ["Y", 0.006, 0.3068, 0.5767], ["O", 0.0748, 0.0764, 0.2892], ["Y", 0.2467, 0.1714, 0.3477], ["Y", 0.4705, 0.5809, 0.3836], ["O", 0.7208, 0.4315, 0.4904], ["O", 0.1226, 0.206, 0.5565], ["Y", 0.7269, 0.0059, 0.8298], ["O", 0.362, 0.3716, 0.6223], ["O", 0.1105, 0.2591, 0.3718], ["O", 0.5992, 0.0454, 0.4765], ["O", 0.5208, 0.9034, 0.7957], ["O", 0.2665, 0.182, 0.4487], ["O", 0.6055, 0.2684, 0.4075], ["Y", 0.202, 0.9272, 0.6886], ["O", 0.0593, 0.0619, 0.7448], ["Y", 0.0946, 0.7069, 0.7988], ["Si", 0.2065, 0.0181, 0.4586], ["Y", 0.9094, 0.4943, 0.2686], ["O", 0.9282, 0.4225, 0.5318], ["O", 0.8948, 0.2434, 0.794], ["Y", 0.6153, 0.4719, 0.727], ["Y", 0.339, 0.7549, 0.2993], ["O", 0.9592, 0.821, 0.3233], ["O", 0.5214, 0.4587, 0.2443], ["Si", 0.7151, 0.1108, 0.6355], ["Y", 0.7128, 0.4819, 0.3803], ["Y", 0.1166, 0.4631, 0.3524], ["O", 0.7745, 0.1489, 0.3828], ["Y", 0.6368, 0.8115, 0.6799], ["O", 0.7077, 0.2096, 0.5883], ["O", 0.9727, 0.3452, 0.2887], ["Si", 0.0469, 0.5607, 0.6677], ["O", 0.8316, 0.9305, 0.3754], ["Y", 0.2544, 0.2356, 0.7664], ["O", 0.6081, 0.5473, 0.4351], ["H", 0.7151, 0.0946, 0.2311], ["H", 0.0974, 0.8076, 0.2488], ["H", 0.9033, 0.7019, 0.2181], ["H", 0.6038, 0.8835, 0.2622], ["H", 0.5258, 0.0685, 0.8713], ["H", 0.8796, 0.1904, 0.9061], ["H", 0.233, 0.3201, 0.8815], ["H", 0.9954, 0.8383, 0.8806]]}, "structure_after_r2scan": {"lattice_angstrom": [[11.424, 0.0, 0.0], [-5.712, 9.894, 0.0], [0.0, 0.0, 24.179]], "sites_fractional": [["W", 0.1747, 0.6633, 0.0545], ["Se", 0.8399, 0.3336, 0.9876], ["Se", 0.8411, 0.332, 0.1248], ["W", 0.3412, 0.9973, 0.0543], ["Se", 0.008, 0.6636, 0.9853], ["Se", 0.0099, 0.6655, 0.1235], ["W", 0.1743, 0.1643, 0.0536], ["Se", 0.8411, 0.8303, 0.9845], ["Se", 0.8411, 0.8294, 0.1224], ["W", 0.3403, 0.4958, 0.0545], ["Se", 0.0061, 0.1637, 0.9856], ["Se", 0.0074, 0.1627, 0.1235], ["W", 0.5069, 0.8295, 0.0557], ["Se", 0.1735, 0.4962, 0.9853], ["Se", 0.1746, 0.4968, 0.124], ["W", 0.5065, 0.3295, 0.0538], ["Se", 0.175, 0.9973, 0.9845], ["Se", 0.1754, 0.9997, 0.1223], ["W", 0.6743, 0.6628, 0.0536], ["Se", 0.3408, 0.3309, 0.9846], ["Se", 0.34, 0.3287, 0.1234], ["W", 0.8397, 0.9959, 0.0543], ["Se", 0.5069, 0.6641, 0.9855], ["Se", 0.5077, 0.6618, 0.1236], ["W", 0.6737, 0.1635, 0.0554], ["Se", 0.3416, 0.8299, 0.9857], ["Se", 0.3399, 0.8306, 0.1243], ["W", 0.8412, 0.4996, 0.0554], ["Se", 0.5086, 0.1629, 0.9853], ["Se", 0.5064, 0.1639, 0.1239], ["W", 0.0086, 0.8309, 0.054], ["Se", 0.6749, 0.4966, 0.9848], ["Se", 0.6712, 0.4949, 0.1229], ["W", 0.0073, 0.3309, 0.0551], ["Se", 0.6711, 0.9949, 0.9865], ["Se", 0.6747, 0.9966, 0.1243], ["Y", 0.111, 0.4354, 0.8052], ["O", 0.0684, 0.937, 0.6199], ["Y", 0.3029, 0.5041, 0.6833], ["Y", 0.9399, 0.1569, 0.7211], ["O", 0.275, 0.6655, 0.8142], ["O", 0.2075, 0.3199, 0.8434], ["O", 0.0205, 0.4139, 0.4371], ["O", 0.4631, 0.3865, 0.3491], ["O", 0.8434, 0.8905, 0.2476], ["Y", 0.7304, 0.9669, 0.449], ["Si", 0.057, 0.5137, 0.4909], ["O", 0.172, 0.4896, 0.5221], ["O", 0.148, 0.3354, 0.7326], ["O", 0.8832, 0.5013, 0.6585], ["Y", 0.9308, 0.9817, 0.5659], ["Y", 0.8995, 0.8645, 0.7805], ["O", 0.3216, 0.565, 0.3214], ["Y", 0.7713, 0.261, 0.4606], ["O", 0.4848, 0.6262, 0.6232], ["O", 0.3124, 0.9805, 0.4859], ["O", 0.0829, 0.9537, 0.5042], ["Y", 0.5983, 0.1453, 0.3348], ["Y", 0.4919, 0.3435, 0.4739], ["Y", 0.4867, 0.0233, 0.5563], ["Y", 0.7883, 0.3276, 0.8366], ["O", 0.3558, 0.1328, 0.7233], ["O", 0.1137, 0.6758, 0.2857], ["Y", 0.7631, 0.6629, 0.4978], ["O", 0.5998, 0.9579, 0.6212], ["O", 0.3048, 0.8639, 0.7518], ["O", 0.5137, 0.7589, 0.442], ["O", 0.4167, 0.7097, 0.7198], ["Si", 0.5123, 0.3513, 0.2889], ["Y", 0.7564, 0.4273, 0.5796], ["O", 0.4189, 0.4362, 0.7369], ["Si", 0.9888, 0.9207, 0.2686], ["O", 0.8225, 0.6196, 0.2302], ["O", 0.9135, 0.5204, 0.3587], ["O", 0.9812, 0.5085, 0.8405], ["O", 0.7101, 0.0877, 0.2712], ["O", 0.7795, 0.8566, 0.5059], ["O", 0.4703, 0.2307, 0.5499], ["O", 0.5389, 0.523, 0.5395], ["Y", 0.0653, 0.7287, 0.3785], ["O", 0.8918, 0.6628, 0.5652], ["O", 0.3366, 0.4604, 0.4523], ["O", 0.0264, 0.8242, 0.8457], ["O", 0.1758, 0.9644, 0.3949], ["O", 0.0742, 0.8712, 0.23], ["Y", 0.2783, 0.1601, 0.5906], ["O", 0.7785, 0.958, 0.7447], ["O", 0.3133, 0.9843, 0.6076], ["Si", 0.8304, 0.7919, 0.3642], ["O", 0.867, 0.7188, 0.4143], ["O", 0.1006, 0.4646, 0.6385], ["O", 0.4509, 0.9403, 0.3499], ["Si", 0.3819, 0.7795, 0.7714], ["O", 0.7343, 0.6901, 0.726], ["Y", 0.1415, 0.8075, 0.5557], ["Y", 0.8872, 0.723, 0.6526], ["Y", 0.1322, 0.2857, 0.464], ["O", 0.6325, 0.4935, 0.6352], ["O", 0.8021, 0.1745, 0.894], ["Y", 0.5215, 0.1067, 0.7549], ["Y", 0.3939, 0.8661, 0.4368], ["O", 0.7907, 0.8343, 0.6254], ["O", 0.0151, 0.7797, 0.7321], ["Y", 0.6568, 0.6779, 0.2443], ["O", 0.6677, 0.3711, 0.2974], ["O", 0.69, 0.6733, 0.3357], ["Y", 0.9048, 0.1351, 0.3184], ["O", 0.5741, 0.1371, 0.845], ["Y", 0.4033, 0.6309, 0.5177], ["O", 0.8163, 0.8993, 0.8541], ["Si", 0.507, 0.4998, 0.6052], ["O", 0.0825, 0.6634, 0.4793], ["O", 0.5384, 0.7879, 0.2596], ["O", 0.089, 0.5596, 0.732], ["O", 0.4112, 0.1875, 0.2892], ["O", 0.1181, 0.7115, 0.6402], ["O", 0.362, 0.7971, 0.5296], ["O", 0.2367, 0.6979, 0.3858], ["O", 0.8701, 0.1286, 0.6315], ["O", 0.6507, 0.3309, 0.7735], ["O", 0.899, 0.16, 0.4969], ["O", 0.6941, 0.1452, 0.699], ["Y", 0.9996, 0.3032, 0.5764], ["O", 0.074, 0.0756, 0.2896], ["Y", 0.2456, 0.1717, 0.348], ["Y", 0.4694, 0.5813, 0.384], ["O", 0.7207, 0.4323, 0.4899], ["O", 0.12, 0.2042, 0.5575], ["Y", 0.7292, 0.0061, 0.8292], ["O", 0.3607, 0.3711, 0.6222], ["O", 0.1089, 0.2586, 0.3722], ["O", 0.5978, 0.0458, 0.4769], ["O", 0.5224, 0.903, 0.7949], ["O", 0.2648, 0.1813, 0.4498], ["O", 0.6017, 0.267, 0.4082], ["Y", 0.202, 0.9272, 0.6889], ["O", 0.0627, 0.0622, 0.745], ["Y", 0.0955, 0.7068, 0.799], ["Si", 0.2042, 0.0168, 0.459], ["Y", 0.9069, 0.4939, 0.2704], ["O", 0.9266, 0.423, 0.5318], ["O", 0.8979, 0.2439, 0.793], ["Y", 0.6165, 0.4725, 0.7282], ["Y", 0.3382, 0.7552, 0.3004], ["O", 0.9579, 0.8203, 0.3233], ["O", 0.5209, 0.4584, 0.244], ["Si", 0.7149, 0.1105, 0.6365], ["Y", 0.7111, 0.4815, 0.3813], ["Y", 0.117, 0.463, 0.3529], ["O", 0.7736, 0.1489, 0.3834], ["Y", 0.6371, 0.8111, 0.681], ["O", 0.7115, 0.2104, 0.5887], ["O", 0.9717, 0.3461, 0.2892], ["Si", 0.0452, 0.5588, 0.6678], ["O", 0.8297, 0.9297, 0.3756], ["Y", 0.2572, 0.237, 0.7667], ["O", 0.6055, 0.5466, 0.4358], ["H", 0.715, 0.0976, 0.2316], ["H", 0.0957, 0.8067, 0.2485], ["H", 0.9029, 0.7007, 0.2178], ["H", 0.6032, 0.8846, 0.2621], ["H", 0.5324, 0.0675, 0.8725], ["H", 0.8934, 0.1956, 0.9022], ["H", 0.2341, 0.3216, 0.8812], ["H", 0.9951, 0.8409, 0.8801]]}, "definitions": "The barrier for holes is the channel's valence edge less the insulator's, and that for electrons is the insulator's conduction edge less the channel's. By our own rule, the glass's valence edge passes over one filled level for every 20 anions, which in oxides usually puts it 0.2 to 0.7 eV under the highest, and with nitrogen can put it further. Its conduction edge passes over up to as many empty levels that are spread over fewer than ten atoms.", "run_times": ["r²SCAN and HSE06 on the channel in our DFT code, 2 runs (3 to 12 atoms): 24 to 45 s each on 16 vCPUs (AMD EPYC, Intel Xeon).", "melt, quench and vibrations of the glass with PET-MAD, 6 runs (104 atoms): 2,905 to 3,006 s each on 4 vCPUs (AMD EPYC).", "r²SCAN relaxation of the glass in our DFT code, 6 runs (104 atoms): 149 to 583 s each on 16 vCPUs (AMD EPYC, Intel Xeon).", "levels of the glass in our DFT code, once with HSE06 and twice with dielectric-dependent PBE0, 6 runs (104 atoms): 224 to 432 s each on 16 vCPUs (AMD EPYC, Intel Xeon).", "melt and quench of the film with PET-MAD, 16 runs (129 atoms): 1,687 to 2,812 s each on 4 vCPUs (AMD EPYC).", "relaxation of the sheet on the film with PET-MAD and D3, 16 runs (165 atoms): 199 to 352 s each on 4 vCPUs (Intel Xeon).", "r²SCAN+rVV10 relaxation of the stack in our DFT code, 16 runs (165 atoms): 76 to 188 s each on 16 vCPUs (AMD EPYC)."]}